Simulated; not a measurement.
{"formula": "CaScHf2N4", "space_group": "Imma", "property": "relaxed structure and formation energy", "method": {"name": "r²SCAN", "program": "dft", "known_error": "On compounds other than oxides and halides in our tests, it missed measured formation enthalpies by 0.06 eV per atom and volumes by 1.6% on average. Its competing phases and elements may have used any of our builds. Put on one zero, their energies agreed within 0.13 meV per atom in nine of ten, but about one magnetic run in fifty ended in another state."}, "notes": ["A learned potential took the relaxation's first steps, and DFT finished it. No distortion of lower symmetry was looked for, except any that an order of spins or orbitals brings, so the crystal may be unstable against one.", "The values with spin–orbit coupling rest on a further run, with no atom moved. All the others leave it out.", "The hull is built from a list of measured and predicted phases of these elements, in the same method. Most of those were relaxed by a learned potential and then loosely by DFT, which in a few left the potential's cell as it was.", "In our tests the cohesive energies of 22 transition metals missed by 0.4 eV per atom on average, and a compound carries its elements' errors in proportion.", "The states at the Fermi level are averaged over about 0.1 eV.", "A label such as Hf1 counts that element's sites, in the structure's order.", "The formation energy is relative to fcc Ca, hcp Sc (ferromagnetic in r²SCAN, unlike the real metal; the moments lower that metal by about 40 meV per Sc atom), hcp Hf and N₂ molecules.", "Our list of phases has no other structure of this formula, so none was compared."], "structure": {"cell": {"a": 6.463, "b": 6.541, "c": 9.195}, "sites": [["Ca", "4c", 0.25, 0.25, 0.25], ["Sc", "4a", 0, 0, 0], ["Hf", "4b", 0, 0, 0.5], ["Hf", "4d", 0.25, 0.25, 0.75], ["N", "8h", 0, 0.0204, 0.7456], ["N", "8i", 0.2445, 0.25, 0.5086]], "relaxed_in": "r²SCAN", "before_relaxation": {"source": "a calculated one from the Alexandria database", "space_group": "Imma", "cell": {"a": 6.487, "b": 6.565, "c": 9.227}, "sites": [["Ca", "4c", 0.25, 0.25, 0.25], ["Sc", "4a", 0, 0, 0], ["Hf", "4b", 0, 0, 0.5], ["Hf", "4d", 0.25, 0.25, 0.75], ["N", "8h", 0, 0.0207, 0.7455], ["N", "8i", 0.2439, 0.25, 0.5087]]}}, "values": {"formation_energy_eV_per_atom": -1.938, "energy_above_hull_meV_per_atom": 27, "cohesive_energy_eV_per_atom": 6.69, "band_gap_eV": 0.0, "states_at_fermi_level_per_eV_per_atom": 0.15, "unenhanced_sommerfeld_coefficient_mJ_per_K2_per_mol_of_atoms": 0.35, "density_g_per_cm3": 8.51, "volume_Å3_per_atom": 12.15, "magnetic_order": "none", "formation_energy_with_spin_orbit_eV_per_atom": -1.935, "band_gap_with_spin_orbit_eV": 0.0, "states_at_fermi_level_with_spin_orbit_per_eV_per_atom": 0.15, "dimensions_of_bonding": 3, "is_polar": false, "nearest_neighbours_Å": {"Hf–N": 2.21, "Sc–N": 2.33, "Ca–N": 2.38}, "neighbours": {"Ca": "6 N (2 at 2.38 and 4 at 2.40 Å) [CaN₆ octahedron, angles 85 to 95°]", "Sc": "6 N (4 at 2.33 and 2 at 2.34 Å), 6 Hf (2 at 3.23 and 4 at 3.25 Å), 4 Ca at 3.25 Å and 2 Sc at 3.27 Å [ScN₆ octahedron, angles 86 to 94°]", "Hf1": "6 N (2 at 2.26 and 4 at 2.28 Å), 2 Sc at 3.23 Å, 4 Ca at 3.25 Å and 6 Hf (4 at 3.25 and 2 at 3.27 Å) [HfN₆ octahedron, angles 86 to 94°]", "Hf2": "6 N (4 at 2.21 and 2 at 2.22 Å), 6 Hf (2 at 3.23 and 4 at 3.25 Å) and 4 Sc at 3.25 Å [HfN₆ octahedron, angles 86 to 94°]", "N1": "3 Hf (2 at 2.21 and 1 at 2.26 Å), 1 Sc at 2.34 Å and 2 Ca at 2.40 Å", "N2": "3 Hf (1 at 2.22 and 2 at 2.28 Å), 2 Sc at 2.33 Å and 1 Ca at 2.38 Å"}, "shortest_distances_of_other_pairs_Å": {"Ca–Ca": 3.23}, "lowest_mixture_of_other_formulas": [{"formula": "Sc5Hf3N8", "space_group": "R-3m", "share_of_atoms": 0.4, "formation_energy_eV_per_atom": -2.153, "structure_is_from": "Alexandria"}, {"formula": "CaHf2N3", "space_group": "P-3m1", "share_of_atoms": 0.3, "formation_energy_eV_per_atom": -1.861, "structure_is_from": "our own calculations"}, {"formula": "CaHfN2", "space_group": "R-3m", "share_of_atoms": 0.3, "formation_energy_eV_per_atom": -1.818, "structure_is_from": "the Materials Project"}], "energy_above_that_mixture_meV_per_atom": 27}, "notes_on_the_results": {"notes": ["Through its 6 N, Ca shares edges with 2 Ca, 4 Sc and 6 Hf, and corners with 6 Hf. Through its 6 N, Sc shares edges with 4 Ca, 2 Sc and 6 Hf, and corners with 6 Hf. Through its 6 N, Hf1 shares edges with 4 Ca, 2 Sc and 6 Hf, and corners with 6 Sc. Through its 6 N, Hf2 shares edges with 2 Ca, 4 Sc and 6 Hf, and corners with 6 Ca.", "No lower state came from starting with parallel spins."]}, "run_times": {"relaxation_and_ground_state": ["The learned potential PET-MAD, first guess at the structure, which DFT may not use (16 atoms): 11 s on 4 vCPUs (Intel Xeon).", "r²SCAN single point, 2 runs (16 atoms): 17 s (192 k-points, light settings) and 18 s (48 k-points, spin-polarised) on 4 vCPUs (AMD EPYC).", "r²SCAN single point, 3 runs (16 atoms): from 9 s (192 k-points, spin-polarised, light settings) to 17 s (8×8×8 k-mesh) on 16 vCPUs (AMD EPYC), summing to 39 s.", "r²SCAN relaxation (16 atoms, 192 k-points, 5 steps): 11 s on 16 vCPUs (AMD EPYC).", "r²SCAN single point with band energies (16 atoms, 6×6×6 k-mesh, bands at 176 k-points): 20 s on 16 vCPUs (AMD EPYC).", "r²SCAN single point with density of states (16 atoms, 5×5×5 k-mesh, 10×10×10 k-mesh for the density of states): 13 s on 16 vCPUs (AMD EPYC).", "r²SCAN+SOC single point with density of states (16 atoms, 5×5×5 k-mesh, 10×10×10 k-mesh for the density of states): 60 s on 16 vCPUs (AMD EPYC).", "Together these used 41 vCPU-minutes."]}}